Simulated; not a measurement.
{"formula": "Fr2TlScCl6", "space_group": "Fm-3m", "property": "spin–orbit splittings at the band edges", "method": {"name": "r²SCAN with spin–orbit coupling", "program": "dft", "known_error": "In our tests on 11 semiconductors with no atom heavier than tellurium, r²SCAN's split-off energies were typically 5% under the measured ones (in Carrier and Wei, arXiv:cond-mat/0403409), while its gaps are usually too narrow, and its spin splittings have had only one test against measurement (Sakano et al., arXiv:1205.3005)."}, "notes": ["The bands, and so the gap, were made self-consistent with spin–orbit coupling, with no atom moved.", "The crystal has an inversion, which with time reversal keeps every level twofold, so no band's spins are split.", "The remaining notes are on the crystal's structure and ground state.", "Nearly all the compounds of Fr from which the hull is built are copies of like elements' compounds, so a missing competing phase is likelier than usual.", "The gap of a halide in r²SCAN+rVV10 is typically 25 to 35% too narrow, by our tests."], "structure": {"cell": {"a": 10.986}, "sites": [["Fr", "8c", 0.25, 0.25, 0.25], ["Tl", "4a", 0, 0, 0], ["Sc", "4b", 0.5, 0.5, 0.5], ["Cl", "24e", 0.2743, 0, 0]], "relaxed_in": "r²SCAN+rVV10", "starting_structure": "a guess, made by putting other elements into another crystal's structure, with its cell estimated from like compounds, by learned potentials and a fit to DFT's volumes"}, "values": {"r²SCAN_gap_without_the_coupling_eV": 3.7, "r²SCAN_gap_with_the_coupling_eV": 3.64, "valence_top_at": "L", "conduction_bottom_at": "L", "valence_spin_splitting_meV": 0, "valence_spin_splitting_coefficient_α_eV_Å": 0, "conduction_spin_splitting_meV": 0, "conduction_spin_splitting_coefficient_α_eV_Å": 0}, "ground_state": {"method": "r²SCAN+rVV10", "program": "dft", "energy_above_hull_meV_per_atom": 8, "magnetic_order": "none"}, "notes_on_the_results": {"notes": ["Without the coupling, the conduction edge at L has three levels within 121 meV. With it, the second pair of levels there lies 152 meV higher than the first, and the third 174 meV higher. The closest fit to one threefold level has a split-off energy of 106 meV. That doesn't count as a value, since the fit misses one of the levels by 15 meV.", "Without the coupling, the valence edge isn't a threefold level that lies clear of the other bands, so it gets no split-off energy."]}, "run_times": {"this_property": ["r²SCAN single point, 2 runs (10 atoms): 4 s (3×3×3 k-mesh) and 8 s (5×5×5 k-mesh) on 4 vCPUs (AMD EPYC).", "r²SCAN single point with band energies, 2 runs (10 atoms, 3×3×3 k-mesh): 5 s (bands at 3 k-points) and 8 s (bands at 21 k-points) on 4 vCPUs (AMD EPYC).", "r²SCAN+SOC single point with band energies (10 atoms, 3×3×3 k-mesh, with a search for the band edges over many further k-points): 71 s on 16 vCPUs (Intel Xeon).", "Together these used 21 vCPU-minutes."]}}